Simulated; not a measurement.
{"formula": "Sc2Pd2Ga3", "space_group": "C2/m", "property": "optical response and colour of a metal", "method": {"name": "r²SCAN", "program": "dft", "known_error": "In our tests on 21 metals, its reflectance near 633 nm missed the measured one by 4 percentage points in the median, but by 19 to 28 in copper, TiN and AuAl₂, and in an earlier test by 38 in VN."}, "notes": ["The spectrum is that of independent particles, without local fields or spin–orbit coupling. The free electrons' damping isn't calculated, but taken as 0.1 eV. The transitions between bands are smeared by 0.1 eV, and their lifetimes, which would smooth peaks and dips, are left out.", "A reflectance is a flat surface's at normal incidence, and the colour is that of its mirror reflection in daylight. They and ε are means over polarisations. The film is free-standing and has that mean ε, and the sunlight is AM1.5G. The sphere is far smaller than the wavelength, and a value for a range is a mean over photon energy.", "The lowest plasmon is taken as the first energy at which ε₁ rises through zero with an ε₂ under 2, or under 5 if that zero is sharp. The strongest peak of energy loss can lie far higher. Over 8 eV ε₁ often grazes zero, so the plasmon can be many eV wide, and another zero could have counted. Its energy hasn't been tested against measurement."], "values": {"unscreened_plasma_energy_of_free_electrons_eV": 4.11, "least_unscreened_plasma_energy_over_polarisations_eV": 3.02, "polarisation_of_plasmon_and_onset": "in the direction in which the crystal conducts best", "lowest_plasmon_eV": 13.57, "interband_onset_eV": null, "reflectance_percent": {"450 nm": 46, "550 nm": 50, "633 nm": 56, "650 nm": 58}, "permittivity_at_633_nm": {"ε1": -5.2, "ε2": 15}, "interband_ε2": {"0.5 eV": 73, "0.75 eV": 47, "1 eV": 37, "1.25 eV": 32, "1.5 eV": 23, "2 eV": 14, "3 eV": 10, "5 eV": 8.7}, "plasmonic_quality_−ε1/ε2_at_633_nm": 0.35, "colour_CIELAB": {"L*": 77, "a*": 2, "b*": 5, "C*": 6}, "sunlight_absorbed_by_an_opaque_piece_percent": 39, "daylight_through_a_10_nm_film_percent": 32, "width_of_hyperbolic_range_eV": 0.0, "absorption_of_a_small_sphere_in_water_um2_per_um3": {"400 to 700 nm": 21, "700 to 1350 nm": 5.1}, "mean_interband_ε2_from_800_to_2500_nm": 40}, "structure": {"cell": {"a": 9.628, "b": 4.229, "c": 6.381, "beta": 112.53}, "sites": [["Sc", "4i", 0.3477, 0, 0.2246], ["Pd", "4i", 0.3628, 0, 0.7846], ["Ga", "2a", 0, 0, 0], ["Ga", "4i", 0.1139, 0, 0.4462]], "relaxed_in": "r²SCAN", "starting_structure": "a calculated one from the Alexandria database"}, "ground_state": {"method": "r²SCAN", "program": "dft", "energy_above_hull_meV_per_atom": 60, "magnetic_order": "none"}, "notes_on_the_results": {"notes": ["The free electrons' plasma energy is 4.11 eV (4.6 at 4° from a, 4.5 along b and 3.0 nearly perpendicular to the ab plane). The plasmon is given for light polarised in the direction in which the crystal conducts best. That polarisation's ε₁ first rises through zero at 3.08 eV, but with an ε₂ of 8.2 that is too damped to count as a plasmon. The lowest zero that is sharp, or has little loss, is the plasmon at 13.57 eV.", "Up to 8 eV, the mean ε₂ of the transitions between bands has a local peak of 12 at 3.8 eV. For light polarised in the direction in which the crystal conducts best, the ε₂ of the transitions between bands is already over 1 at 0.3 eV, the lowest energy that is looked at, so no onset is given. A clear window, in which it stays under 1 just above the plasmon, is looked for only where the plasmon lies under 5 eV.", "At 633 nm, by axis, ε is −7.8 + 20i at 42° from a, −3.9 + 14i along b and −3.8 + 9.7i at 19° from c. Depending on the polarisation, the reflectance runs from 52 to 62%, a contrast of 10 points.", "The absorption of a small sphere of it in water has no strong, clear peak between 0.5 and 5 eV, but rises to 58 μm² per μm³ by 5 eV. The sphere's plasmon needs ε₁ near −3.5 and a small ε₂.", "From 2.31 eV to 3.27 eV, ε₁ is negative for one polarisation and positive for another, and that is the widest of several such stretches. But to count as hyperbolic it has to be larger in size than ε₂ in both, and no such range is 0.05 eV wide. Within that stretch it comes nearest at 3.02 eV, where ε is −1.4 + 7.9i nearly perpendicular to the bc plane and 1.9 + 11i along b."]}, "run_times": {"this_property": ["r²SCAN single point with independent-particle optics (7 atoms, 480 k-points, 240-point k-mesh for the optics, 106 bands, k·p interpolation between the k-points): 84 s on 4 vCPUs (AMD EPYC)."]}}